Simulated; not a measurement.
{"formula": "AgSnAsTe3", "space_group": "P2_1/m", "property": "Bader charges", "method": {"name": "r²SCAN+rVV10, with Bader's analysis of the density", "program": "our DFT code", "known_error": "In our tests on over 100 crystals, our DFT code's and VASP's mean charges of an element differed by 0.01 e in the median, and by about 0.3 e at most, in perchlorates, where our DFT code's match a calculation with all the electrons."}, "notes": ["Sites are numbered by element in the order of the structure's list, and are given only where an element's atoms differ by 0.05 e or more.", "A Bader charge is not an oxidation state: in a salt it's usually smaller, and in an alloy it also counts how the atoms share the space.", "Our own script averages the atoms' charges, and gives any maximum of the density on a bond between two like atoms of a non-metal or metalloid to those atoms.", "The values leave out spin–orbit coupling.", "The remaining notes are on the crystal's structure and ground state.", "r²SCAN+rVV10 puts Cu's and Ag's filled d levels too high, so such a compound's gap is typically 0.6 to 1.1 eV too narrow, and can close."], "structure": {"cell": {"a": 8.567, "b": 4.177, "c": 9.691, "beta": 102.17}, "sites": [["Ag", "2e", 0.07, 0.25, 0.0906], ["Sn", "2e", 0.2111, 0.25, 0.7796], ["As", "2e", 0.6828, 0.25, 0.6139], ["Te", "2e", 0.1002, 0.25, 0.3812], ["Te", "2e", 0.5656, 0.25, 0.338], ["Te", "2e", 0.7236, 0.25, 0.9823]], "relaxed_in": "r²SCAN+rVV10", "starting_structure": "a calculated one from the Alexandria database"}, "values": {"mean_charges_e": {"Ag": 0.1, "Sn": 0.69, "As": 0.17, "Te": -0.32}, "charges_of_unlike_sites_e": {"Te1": -0.23, "Te2": -0.26, "Te3": -0.48}, "mean_basin_volumes_Å3": {"Ag": 20.0, "Sn": 25.8, "As": 21.5, "Te": 34.1}}, "ground_state": {"method": "r²SCAN+rVV10", "program": "our DFT code", "energy_above_hull_meV_per_atom": 70, "magnetic_order": "none"}, "run_times": {"this_property": ["Our DFT code, r²SCAN+rVV10 single point with Bader charges (12 atoms, 120 k-points): 18 s on 16 vCPUs (AMD EPYC)."]}}